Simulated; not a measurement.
{"formula": "K2Sr3Mn2(P2O7)3", "space_group": "P2_1", "property": "relaxed structure and formation energy", "method": {"name": "r²SCAN+U (U = 1.7 eV on Mn)", "program": "dft", "known_error": "On oxides and halides with a U in our tests, it missed measured formation enthalpies by 0.03 eV per atom and volumes by 1% on average. Its competing phases and elements may have used any of our builds. Put on one zero, their energies agreed within 0.13 meV per atom in nine of ten, but about one magnetic run in fifty ended in another state."}, "notes": ["The hull is built from a list of measured and predicted phases of these elements, in the same method. Most of those were relaxed by a learned potential and then loosely by DFT, which in a few left the potential's cell as it was.", "The energies of the metals with a U, and of O₂, F₂ and Cl₂, each have a shift that is fitted to measured formation enthalpies.", "A label such as K1 counts that element's sites, in the structure's order.", "Our list of phases has no other structure of this formula, so none was compared.", "Its gap is called direct or indirect in the zone of the magnetic cell, which is twice as large as the crystal's primitive cell and folds its bands.", "In our tests on oxides of divalent Mn or Ni, the gap in r²SCAN with a U was mostly too narrow, by up to 1.8 eV.", "r²SCAN+U can choose the wrong magnetic order, or give one to a crystal that really has none."], "values": {"formation_energy_eV_per_atom": -2.803, "energy_above_hull_meV_per_atom": 6, "band_gap_eV": 4.49, "gap_is_direct": true, "least_direct_gap_eV": 4.49, "density_g_per_cm3": 3.36, "volume_Å3_per_atom": 14.15, "magnetic_order": "antiferromagnetic", "kind_of_order_is_decided_in_this_method": true, "net_moment_μB_per_formula_unit": 0.0, "dimensions_of_bonding": 3, "is_polar": true, "nearest_neighbours_Å": {"P–O": 1.5, "Mn–O": 2.04, "Sr–O": 2.45, "K–O": 2.7}, "neighbours": {"K1": "7 O at 2.70 to 3.12 Å [2 more O at 3.72 to 3.74 Å]", "K2": "9 O at 2.76 to 3.23 Å", "Sr1": "10 O at 2.48 to 3.02 Å", "Sr2": "9 O at 2.45 to 2.91 Å", "Sr3": "8 O at 2.47 to 3.00 Å [2 more O at 3.32 to 3.40 Å]", "Mn1 and Mn2": "5 O at 2.04 to 2.17 Å [distorted MnO₅ square pyramid]", "P1, P2, P3, P4, P5 and P6": "4 O at 1.50 to 1.64 Å", "O1": "2 P at 1.62 and 1.64 Å (137° apart) and 2 K at 2.89 and 3.11 Å", "O2": "1 P at 1.50 Å and 3 K (1 at 2.70, 1 at 2.87 and 1 at 3.12 Å)", "O3": "1 P at 1.51 Å, 1 Sr at 2.62 Å and 2 K at 2.84 Å", "O4": "1 P at 1.51 Å, 1 Sr at 2.48 Å and 1 K at 2.76 Å", "O5": "1 P at 1.52 Å, 1 Sr at 2.45 Å and 2 K at 2.84 and 3.21 Å", "O6, O7, O8 and O9": "1 P at 1.53 to 1.54 Å, 1 Mn at 2.04 to 2.12 Å (P–O–Mn 119 to 130°), 1 Sr at 2.62 to 2.91 Å and 1 K at 2.90 to 3.23 Å", "O10 and O11": "1 P at 1.52 to 1.53 Å, 1 Mn at 2.09 to 2.16 Å (P–O–Mn 133 to 136°), 1 Sr at 2.66 to 2.71 Å and 1 K at 2.80 to 2.85 Å", "O12": "1 P at 1.51 Å and 3 Sr (1 at 2.47, 1 at 2.85 and 1 at 2.88 Å)", "O13": "1 P at 1.50 Å and 3 Sr (1 at 2.51, 1 at 2.77 and 1 at 2.91 Å)", "O14, O16 and O17": "1 P at 1.53 to 1.54 Å, 1 Mn at 2.14 to 2.17 Å (P–O–Mn 130 to 134°) and 2 Sr at 2.50 to 2.83 Å", "O15": "1 P at 1.53 Å, 1 Mn at 2.16 Å (P–O–Mn 132°) and 2 Sr at 2.49 and 3.02 Å", "O18 and O19": "2 P at 1.61 to 1.64 Å (123 to 124° apart)", "O20": "1 P at 1.50 Å and 2 Sr at 2.63 and 3.00 Å", "O21": "1 P at 1.50 Å and 2 Sr at 2.59 and 2.76 Å"}, "shortest_distances_of_other_pairs_Å": {"Sr–P": 3.24, "K–P": 3.35, "Sr–Mn": 3.66, "K–Mn": 3.8, "Sr–Sr": 3.97}, "lowest_mixture_of_other_formulas": [{"formula": "K2MnP2O7", "space_group": "P2_1/c", "share_of_atoms": 0.353, "formation_energy_eV_per_atom": -2.533, "structure_is_from": "the Materials Project"}, {"formula": "Sr2P2O7", "space_group": "Pnma", "share_of_atoms": 0.324, "formation_energy_eV_per_atom": -3.117, "structure_is_from": "the Materials Project"}, {"formula": "SrMnP2O7", "space_group": "P2_1/c", "share_of_atoms": 0.324, "formation_energy_eV_per_atom": -2.8, "structure_is_from": "the Materials Project"}], "energy_above_that_mixture_meV_per_atom": 6}, "measured": ["Measured at an unlisted temperature: a = 13.285 Å, b = 5.394 Å, c = 13.750 Å and β = 100.19° (Acta Crystallographica C, 2002; COD 2013004). The relaxed volume is 0.8% smaller. In the measured cell, the relaxed fractional coordinates put every atom within 0.19 Å of its measured place.", "Measured: volume 14.26 Å³/atom (293 K, diffraction)."], "structure": {"cell": {"a": 13.263, "b": 5.347, "c": 13.775, "beta": 99.91}, "sites": [["K", "2a", 0.0579, -0.007, 0.4154], ["K", "2a", 0.0667, 0.5442, 0.8962], ["Sr", "2a", 0.253, 0.9939, 0.1471], ["Sr", "2a", 0.2791, 0.547, 0.6641], ["Sr", "2a", 0.4897, 0.5131, 0.2479], ["Mn", "2a", 0.2695, 0.5388, 0.3807], ["Mn", "2a", 0.2855, 0.0043, 0.873], ["P", "2a", 0.0915, 0.5491, 0.1884], ["P", "2a", 0.0926, 0.0525, 0.7075], ["P", "2a", 0.3084, 0.4991, 0.0199], ["P", "2a", 0.3097, 0.0483, 0.5287], ["P", "2a", 0.4219, 0.0409, 0.3691], ["P", "2a", 0.4417, 0.5002, 0.8773], ["O", "2a", 0.0275, 0.067, 0.7982], ["O", "2a", 0.0272, 0.9502, 0.6162], ["O", "2a", 0.0946, 0.6993, 0.0959], ["O", "2a", 0.1152, 0.2732, 0.184], ["O", "2a", 0.1284, 0.3201, 0.6986], ["O", "2a", 0.1554, 0.6828, 0.2775], ["O", "2a", 0.1811, 0.8782, 0.7524], ["O", "2a", 0.25, 0.2669, 0.9773], ["O", "2a", 0.2467, 0.277, 0.4894], ["O", "2a", 0.2555, 0.803, 0.4962], ["O", "2a", 0.2586, 0.7402, 0.9777], ["O", "2a", 0.3259, 0.4965, 0.1309], ["O", "2a", 0.3421, 0.0615, 0.6387], ["O", "2a", 0.3516, 0.2463, 0.3176], ["O", "2a", 0.3796, 0.7855, 0.3325], ["O", "2a", 0.3793, 0.2847, 0.823], ["O", "2a", 0.3947, 0.7452, 0.8329], ["O", "2a", 0.4155, 0.0561, 0.4844], ["O", "2a", 0.4224, 0.4882, 0.9895], ["O", "2a", 0.4462, 0.9777, 0.1252], ["O", "2a", 0.4686, 0.582, 0.6421]], "relaxed_in": "r²SCAN+U (U = 1.7 eV on Mn)", "before_relaxation": {"source": "a measured one from the Crystallography Open Database", "space_group": "P2_1", "cell": {"a": 13.285, "b": 5.394, "c": 13.75, "beta": 100.19}, "sites": [["K", "2a", 0.0608, 0, 0.4122], ["K", "2a", 0.0683, 0.5387, 0.8981], ["Sr", "2a", 0.2551, 0.9872, 0.1485], ["Sr", "2a", 0.2759, 0.5449, 0.6632], ["Sr", "2a", 0.492, 0.5251, 0.2489], ["Mn", "2a", 0.2769, 0.5386, 0.3816], ["Mn", "2a", 0.2914, 0.0088, 0.8761], ["P", "2a", 0.0921, 0.5421, 0.1916], ["P", "2a", 0.0947, 0.0511, 0.7082], ["P", "2a", 0.3134, 0.5037, 0.0213], ["P", "2a", 0.3137, 0.0433, 0.5283], ["P", "2a", 0.4294, 0.0428, 0.3704], ["P", "2a", 0.445, 0.5118, 0.877], ["O", "2a", 0.0261, 0.0595, 0.7955], ["O", "2a", 0.0346, 0.9415, 0.615], ["O", "2a", 0.0955, 0.6905, 0.0987], ["O", "2a", 0.1172, 0.2685, 0.1877], ["O", "2a", 0.1266, 0.3195, 0.6986], ["O", "2a", 0.157, 0.6685, 0.2808], ["O", "2a", 0.1835, 0.8845, 0.7574], ["O", "2a", 0.2539, 0.2705, 0.9803], ["O", "2a", 0.2536, 0.2775, 0.4887], ["O", "2a", 0.2569, 0.8015, 0.4961], ["O", "2a", 0.2619, 0.7425, 0.9781], ["O", "2a", 0.3334, 0.4985, 0.133], ["O", "2a", 0.3442, 0.0505, 0.6392], ["O", "2a", 0.3644, 0.2595, 0.3221], ["O", "2a", 0.3795, 0.8015, 0.3267], ["O", "2a", 0.3825, 0.2925, 0.823], ["O", "2a", 0.3996, 0.7555, 0.8333], ["O", "2a", 0.4203, 0.0475, 0.4853], ["O", "2a", 0.4263, 0.4995, 0.9895], ["O", "2a", 0.443, 0.9825, 0.1235], ["O", "2a", 0.4613, 0.5665, 0.6386]]}}, "notes_on_the_results": {"notes": ["DFT reaches this structure both by itself and after a learned potential has taken the relaxation's first steps. No distortion of lower symmetry was looked for, except any that an order of spins or orbitals brings, so the crystal may be unstable against one.", "Through its 10 O, Sr1 shares a face with 1 Sr, edges with 1 Sr, 2 Mn and 4 P, and corners with 2 Sr, 1 Mn and 2 P. Through its 9 O, Sr2 shares a face with 1 Sr, edges with 1 Sr, 2 Mn and 3 P, and corners with 2 Sr, 1 Mn and 3 P. Through its 8 O, Sr3 shares faces with 2 Sr, edges with 2 Sr, 2 Mn and 2 P, and corners with 4 P. Through its 5 O, each Mn shares edges with 3 Sr, and corners with 1 Sr and 5 P. Through its 4 O, each P shares edges with 0 to 2 Sr, and corners with 1 to 2 Sr, 1 to 2 Mn and 1 P (P–O–P 123 to 137°). That count leaves out K.", "The formation energy is relative to bcc K, fcc Sr (ferromagnetic in r²SCAN, unlike the real metal; the moments lower that metal by about 8 meV per Sr atom), Mn's fitted energy, black P (measured enthalpies usually start from red P or else from white P, which lies higher) and O₂'s fitted energy.", "The relaxed crystal is itself among the listed phases, one from the Materials Project, and the Materials Project or the COD lists a sample in its space group.", "Occupations of the d shells' natural orbitals, out of 1 for each spin, with U = 1.7 eV on Mn: Mn1, majority 1.00 × 2, 0.99 × 3 and minority 0.08, 0.06, 0.04, 0.03, 0.02; Mn2, majority 1.00 × 2, 0.99 × 3 and minority 0.08, 0.06, 0.04, 0.03, 0.02."]}, "run_times": {"relaxation_and_ground_state": ["The learned potential PET-OMat, first guess at the structure, which DFT may not use (68 atoms): 20 s on 4 vCPUs (AMD EPYC).", "r²SCAN+U single point, 27 runs (spin-polarised): from 17 s (68 atoms, 8 k-points, light settings) to 4.7 min (136 atoms, 24 k-points) on 16 vCPUs (AMD EPYC), summing to 23 min.", "r²SCAN+U relaxation, 2 runs (68 atoms, spin-polarised): 55 s (8 k-points, 7 steps) and 2.1 min (12 k-points, 8 steps) on 16 vCPUs (AMD EPYC).", "r²SCAN+U single point with band energies, 2 runs (136 atoms, 24 k-points, spin-polarised): 14 min (bands at 68 k-points) and 19 min (bands at 58 k-points) on 16 vCPUs (AMD EPYC).", "Together these used 16 vCPU-hours."]}}